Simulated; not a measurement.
{"material": "amorphous Ga₀.₆Y₀.₄O₁.₂₉N₀.₁₄ on 4H-SiC", "family": "amorphous insulators on GaN and silicon carbide", "design": {"channel": "4H-SiC", "host": "Ga", "guest": "Y", "share": 0.4, "nitrogen": 0.1}, "what": "one periodic stack of amorphous Ga₀.₆Y₀.₄O₁.₂₉N₀.₁₄ and 4H-SiC(0001), with two interfaces", "formula": "Ga27Y18C120H24N7O69Si120", "method": "Quenched from the melt with the learned potential PET-MAD, and partly relaxed in r²SCAN with the channel's inner planes held. The barriers use this stack's line-up, HSE06 edges for the channel, and dielectric-dependent PBE0 edges for the vibrating glass. The channel is two mirrored halves, whose backs are capped with hydrogen and face each other across a gap.", "check_against_measurements": {"summary": "Barriers for holes were compared with 18 photoemission values from three groups, mostly of simple oxides on GaN. A change of insulator within one group's values was 0.63 eV off, against 1.03 eV for predicting no change, but among the metal oxides alone it was hardly better than predicting no change. Barriers for electrons failed the same check (1.6 eV off, no better than no change), and oxynitrides, the interface's own dipole and the other properties are unchecked.", "properties": {"barrier for holes": {"bar": "missed, with an error in a change of 0.63 eV, where 0.5 was allowed and predicting no change gives 1.03", "least_change_taken_as_resolved": "0.65 eV"}}, "failed": {"barrier for electrons": "an error in a change of 1.63 eV, against a bar of 0.50 and 1.60 for predicting no change"}}, "known_limit": "Against 12 measured cases on GaN and SiC, ten of this method's conduction edges were within about 0.8 eV, as often high as low. MgO's was about 3 eV too low, and that of an oxide of Al and Ti 1.5 eV too high. So a change in the barrier for electrons between insulators was no better than predicting none.", "caveats": ["By our own rule, a cell is partly crystallised if its cations' strongest Bragg peak is over half a perfect crystal's. Glassy ones have 0.15 to 0.4 of it, and some lie between.", "The hybrid's gaps of these glasses can miss those of real films by about 2 eV either way. Silica's is 9.9 eV against a measured 8.9 (Afanas'ev and Stesmans, 2000), and MgO's barriers on GaN are 2.3 eV for holes and 0.1 for electrons, against a measured 1.2 and 2.8 (Supardan and colleagues, 2019)."], "quench_ps": 13.8, "partly_crystallised": false, "strongest_bragg_peak_of_the_cations": 0.238, "barriers_ev": {"electrons": -0.704, "holes": 2.379}, "r2scan_gap_at_one_k_point_ev": 1.694, "largest_force_left_ev_angstrom": 0.082, "structure_from_learned_potential": {"lattice_angstrom": [[9.228, 5.328, 0.0], [-9.228, 5.328, 0.0], [0.0, 0.0, 46.257]], "sites_fractional": [["Si", 0.0038, 0.5052, 0.5931], ["Si", 0.168, 0.8342, 0.5916], ["Si", 0.0037, 0.0072, 0.5926], ["Si", 0.1662, 0.3346, 0.5935], ["Si", 0.334, 0.668, 0.5929], ["Si", 0.3328, 0.1664, 0.5907], ["Si", 0.4983, 0.5012, 0.5917], ["Si", 0.6645, 0.8329, 0.5936], ["Si", 0.4983, 0.0016, 0.5924], ["Si", 0.6679, 0.3363, 0.5933], ["Si", 0.8307, 0.6654, 0.5934], ["Si", 0.8307, 0.1688, 0.5951], ["C", 0.1689, 0.6683, 0.5788], ["C", 0.3326, 0.9998, 0.5779], ["C", 0.1682, 0.1704, 0.578], ["C", 0.3326, 0.5023, 0.5791], ["C", 0.4998, 0.8343, 0.5795], ["C", 0.5011, 0.3355, 0.579], ["C", 0.666, 0.6682, 0.579], ["C", 0.8315, 0.0016, 0.5803], ["C", 0.6658, 0.1685, 0.5796], ["C", 0.8355, 0.5019, 0.5794], ["C", 0.9996, 0.8344, 0.5799], ["C", 0.9984, 0.3348, 0.5803], ["Si", 0.1671, 0.6666, 0.5379], ["Si", 0.333, 0.9997, 0.5376], ["Si", 0.1667, 0.1674, 0.5378], ["Si", 0.3331, 0.5005, 0.5382], ["Si", 0.5001, 0.8333, 0.5383], ["Si", 0.5005, 0.3338, 0.538], ["Si", 0.6667, 0.6672, 0.5382], ["Si", 0.8327, 0.0004, 0.5388], ["Si", 0.6668, 0.1671, 0.5386], ["Si", 0.8338, 0.5002, 0.5384], ["Si", 0.9996, 0.8334, 0.5385], ["Si", 0.9992, 0.3332, 0.5388], ["C", 0.1667, 0.5, 0.5245], ["C", 0.3333, 0.8333, 0.5245], ["C", 0.1667, 1.0, 0.5245], ["C", 0.3333, 0.3333, 0.5245], ["C", 0.5, 0.6667, 0.5245], ["C", 0.5, 0.1667, 0.5245], ["C", 0.6667, 0.5, 0.5245], ["C", 0.8333, 0.8333, 0.5245], ["C", 0.6667, 1.0, 0.5245], ["C", 0.8333, 0.3333, 0.5245], ["C", 0.0, 0.6667, 0.5245], ["C", 0.0, 0.1667, 0.5245], ["Si", 0.1667, 0.5, 0.4836], ["Si", 0.3333, 0.8333, 0.4836], ["Si", 0.1667, 1.0, 0.4836], ["Si", 0.3333, 0.3333, 0.4836], ["Si", 0.5, 0.6667, 0.4836], ["Si", 0.5, 0.1667, 0.4836], ["Si", 0.6667, 0.5, 0.4836], ["Si", 0.8333, 0.8333, 0.4836], ["Si", 0.6667, 1.0, 0.4836], ["Si", 0.8333, 0.3333, 0.4836], ["Si", 0.0, 0.6667, 0.4836], ["Si", 0.0, 0.1667, 0.4836], ["C", 0.1667, 0.6667, 0.4699], ["C", 0.3333, 0.0, 0.4699], ["C", 0.1667, 0.1667, 0.4699], ["C", 0.3333, 0.5, 0.4699], ["C", 0.5, 0.8333, 0.4699], ["C", 0.5, 0.3333, 0.4699], ["C", 0.6667, 0.6667, 0.4699], ["C", 0.8333, 0.0, 0.4699], ["C", 0.6667, 0.1667, 0.4699], ["C", 0.8333, 0.5, 0.4699], ["C", 0.0, 0.8333, 0.4699], ["C", 0.0, 0.3333, 0.4699], ["Si", 0.1667, 0.6667, 0.4291], ["Si", 0.3333, 0.0, 0.4291], ["Si", 0.1667, 0.1667, 0.4291], ["Si", 0.3333, 0.5, 0.4291], ["Si", 0.5, 0.8333, 0.4291], ["Si", 0.5, 0.3333, 0.4291], ["Si", 0.6667, 0.6667, 0.4291], ["Si", 0.8333, 0.0, 0.4291], ["Si", 0.6667, 0.1667, 0.4291], ["Si", 0.8333, 0.5, 0.4291], ["Si", 0.0, 0.8333, 0.4291], ["Si", 0.0, 0.3333, 0.4291], ["C", 1.0, 0.5, 0.4157], ["C", 0.1667, 0.8333, 0.4157], ["C", 0.0, 0.0, 0.4157], ["C", 0.1667, 0.3333, 0.4157], ["C", 0.3333, 0.6667, 0.4157], ["C", 0.3333, 0.1667, 0.4157], ["C", 0.5, 0.5, 0.4157], ["C", 0.6667, 0.8333, 0.4157], ["C", 0.5, 1.0, 0.4157], ["C", 0.6667, 0.3333, 0.4157], ["C", 0.8333, 0.6667, 0.4157], ["C", 0.8333, 0.1667, 0.4157], ["Si", 1.0, 0.5, 0.3747], ["Si", 0.1667, 0.8333, 0.3747], ["Si", 0.0, 0.0, 0.3747], ["Si", 0.1667, 0.3333, 0.3747], ["Si", 0.3333, 0.6667, 0.3747], ["Si", 0.3333, 0.1667, 0.3747], ["Si", 0.5, 0.5, 0.3747], ["Si", 0.6667, 0.8333, 0.3747], ["Si", 0.5, 1.0, 0.3747], ["Si", 0.6667, 0.3333, 0.3747], ["Si", 0.8333, 0.6667, 0.3747], ["Si", 0.8333, 0.1667, 0.3747], ["C", 0.1667, 0.6667, 0.3611], ["C", 0.3333, 0.0, 0.3611], ["C", 0.1667, 0.1667, 0.3611], ["C", 0.3333, 0.5, 0.3611], ["C", 0.5, 0.8333, 0.3611], ["C", 0.5, 0.3333, 0.3611], ["C", 0.6667, 0.6667, 0.3611], ["C", 0.8333, 0.0, 0.3611], ["C", 0.6667, 0.1667, 0.3611], ["C", 0.8333, 0.5, 0.3611], ["C", 0.0, 0.8333, 0.3611], ["C", 0.0, 0.3333, 0.3611], ["H", 0.1667, 0.6667, 0.3379], ["H", 0.3333, 0.0, 0.3379], ["H", 0.1667, 0.1667, 0.3379], ["H", 0.3333, 0.5, 0.3379], ["H", 0.5, 0.8333, 0.3379], ["H", 0.5, 0.3333, 0.3379], ["H", 0.6667, 0.6667, 0.3379], ["H", 0.8333, 0.0, 0.3379], ["H", 0.6667, 0.1667, 0.3379], ["H", 0.8333, 0.5, 0.3379], ["H", 0.0, 0.8333, 0.3379], ["H", 0.0, 0.3333, 0.3379], ["Si", 0.998, 0.5032, 0.999], ["Si", 0.1661, 0.8398, 0.9981], ["Si", 0.0005, 0.0045, 0.9998], ["Si", 0.1664, 0.3377, 0.0003], ["Si", 0.3329, 0.6664, 0.9995], ["Si", 0.3368, 0.1731, 0.0007], ["Si", 0.5039, 0.5037, 0.9993], ["Si", 0.6686, 0.8357, 0.9983], ["Si", 0.4997, 0.0004, 0.9986], ["Si", 0.6672, 0.3349, 0.9991], ["Si", 0.836, 0.6705, 0.001], ["Si", 0.8336, 0.1691, 0.9997], ["C", 0.1664, 0.671, 0.0119], ["C", 0.3329, 0.0023, 0.0126], ["C", 0.1672, 0.1708, 0.0135], ["C", 0.3338, 0.5015, 0.0134], ["C", 0.4993, 0.8332, 0.0128], ["C", 0.5024, 0.3365, 0.0137], ["C", 0.6692, 0.6706, 0.0138], ["C", 0.8342, 0.0029, 0.013], ["C", 0.6663, 0.1675, 0.0133], ["C", 0.8337, 0.5018, 0.0133], ["C", 0.0024, 0.8385, 0.0135], ["C", 0.9998, 0.3372, 0.0131], ["Si", 0.1668, 0.6679, 0.0538], ["Si", 0.3331, 0.0, 0.0539], ["Si", 0.1666, 0.1675, 0.0544], ["Si", 0.3337, 0.5004, 0.0542], ["Si", 0.5, 0.8332, 0.0538], ["Si", 0.5007, 0.3339, 0.0543], ["Si", 0.6669, 0.6674, 0.0543], ["Si", 0.8332, 0.0001, 0.0541], ["Si", 0.6663, 0.1665, 0.054], ["Si", 0.8331, 0.4998, 0.0542], ["Si", 0.0006, 0.8344, 0.0544], ["Si", 0.9999, 0.3342, 0.0542], ["C", 0.1667, 0.5, 0.0679], ["C", 0.3333, 0.8333, 0.0679], ["C", 0.1667, 1.0, 0.0679], ["C", 0.3333, 0.3333, 0.0679], ["C", 0.5, 0.6667, 0.0679], ["C", 0.5, 0.1667, 0.0679], ["C", 0.6667, 0.5, 0.0679], ["C", 0.8333, 0.8333, 0.0679], ["C", 0.6667, 1.0, 0.0679], ["C", 0.8333, 0.3333, 0.0679], ["C", 0.0, 0.6667, 0.0679], ["C", 0.0, 0.1667, 0.0679], ["Si", 0.1667, 0.5, 0.1089], ["Si", 0.3333, 0.8333, 0.1089], ["Si", 0.1667, 1.0, 0.1089], ["Si", 0.3333, 0.3333, 0.1089], ["Si", 0.5, 0.6667, 0.1089], ["Si", 0.5, 0.1667, 0.1089], ["Si", 0.6667, 0.5, 0.1089], ["Si", 0.8333, 0.8333, 0.1089], ["Si", 0.6667, 1.0, 0.1089], ["Si", 0.8333, 0.3333, 0.1089], ["Si", 0.0, 0.6667, 0.1089], ["Si", 0.0, 0.1667, 0.1089], ["C", 0.1667, 0.6667, 0.1225], ["C", 0.3333, 0.0, 0.1225], ["C", 0.1667, 0.1667, 0.1225], ["C", 0.3333, 0.5, 0.1225], ["C", 0.5, 0.8333, 0.1225], ["C", 0.5, 0.3333, 0.1225], ["C", 0.6667, 0.6667, 0.1225], ["C", 0.8333, 0.0, 0.1225], ["C", 0.6667, 0.1667, 0.1225], ["C", 0.8333, 0.5, 0.1225], ["C", 0.0, 0.8333, 0.1225], ["C", 0.0, 0.3333, 0.1225], ["Si", 0.1667, 0.6667, 0.1633], ["Si", 0.3333, 0.0, 0.1633], ["Si", 0.1667, 0.1667, 0.1633], ["Si", 0.3333, 0.5, 0.1633], ["Si", 0.5, 0.8333, 0.1633], ["Si", 0.5, 0.3333, 0.1633], ["Si", 0.6667, 0.6667, 0.1633], ["Si", 0.8333, 0.0, 0.1633], ["Si", 0.6667, 0.1667, 0.1633], ["Si", 0.8333, 0.5, 0.1633], ["Si", 0.0, 0.8333, 0.1633], ["Si", 0.0, 0.3333, 0.1633], ["C", 1.0, 0.5, 0.1768], ["C", 0.1667, 0.8333, 0.1768], ["C", 0.0, 0.0, 0.1768], ["C", 0.1667, 0.3333, 0.1768], ["C", 0.3333, 0.6667, 0.1768], ["C", 0.3333, 0.1667, 0.1768], ["C", 0.5, 0.5, 0.1768], ["C", 0.6667, 0.8333, 0.1768], ["C", 0.5, 1.0, 0.1768], ["C", 0.6667, 0.3333, 0.1768], ["C", 0.8333, 0.6667, 0.1768], ["C", 0.8333, 0.1667, 0.1768], ["Si", 1.0, 0.5, 0.2177], ["Si", 0.1667, 0.8333, 0.2177], ["Si", 0.0, 0.0, 0.2177], ["Si", 0.1667, 0.3333, 0.2177], ["Si", 0.3333, 0.6667, 0.2177], ["Si", 0.3333, 0.1667, 0.2177], ["Si", 0.5, 0.5, 0.2177], ["Si", 0.6667, 0.8333, 0.2177], ["Si", 0.5, 1.0, 0.2177], ["Si", 0.6667, 0.3333, 0.2177], ["Si", 0.8333, 0.6667, 0.2177], ["Si", 0.8333, 0.1667, 0.2177], ["C", 0.1667, 0.6667, 0.2314], ["C", 0.3333, 0.0, 0.2314], ["C", 0.1667, 0.1667, 0.2314], ["C", 0.3333, 0.5, 0.2314], ["C", 0.5, 0.8333, 0.2314], ["C", 0.5, 0.3333, 0.2314], ["C", 0.6667, 0.6667, 0.2314], ["C", 0.8333, 0.0, 0.2314], ["C", 0.6667, 0.1667, 0.2314], ["C", 0.8333, 0.5, 0.2314], ["C", 0.0, 0.8333, 0.2314], ["C", 0.0, 0.3333, 0.2314], ["H", 0.1667, 0.6667, 0.2545], ["H", 0.3333, 0.0, 0.2545], ["H", 0.1667, 0.1667, 0.2545], ["H", 0.3333, 0.5, 0.2545], ["H", 0.5, 0.8333, 0.2545], ["H", 0.5, 0.3333, 0.2545], ["H", 0.6667, 0.6667, 0.2545], ["H", 0.8333, 0.0, 0.2545], ["H", 0.6667, 0.1667, 0.2545], ["H", 0.8333, 0.5, 0.2545], ["H", 0.0, 0.8333, 0.2545], ["H", 0.0, 0.3333, 0.2545], ["Y", 0.869, 0.8524, 0.6556], ["O", 0.451, 0.9529, 0.7387], ["O", 0.6965, 0.4708, 0.7889], ["O", 0.4331, 0.6843, 0.7452], ["Y", 0.6523, 0.0049, 0.6631], ["O", 0.4675, 0.3081, 0.6737], ["O", 0.8772, 0.7845, 0.7609], ["O", 0.8363, 0.1744, 0.964], ["O", 0.7112, 0.1589, 0.91], ["O", 0.5509, 0.3238, 0.8941], ["Y", 0.9829, 0.6845, 0.9277], ["Ga", 0.3775, 0.8489, 0.7028], ["N", 0.1441, 0.2151, 0.8356], ["N", 0.502, 0.9967, 0.9616], ["Ga", 0.6622, 0.1657, 0.9479], ["O", 0.9718, 0.5664, 0.7986], ["Ga", 0.3757, 0.5225, 0.7715], ["O", 0.1717, 0.3357, 0.628], ["Ga", 0.622, 0.4632, 0.652], ["O", 0.2424, 0.7824, 0.8018], ["O", 0.0129, 0.0215, 0.6273], ["O", 0.0378, 0.4195, 0.6915], ["O", 0.9031, 0.0876, 0.8833], ["Ga", 0.7526, 0.6128, 0.703], ["O", 0.2632, 0.0407, 0.8454], ["Ga", 0.6745, 0.6663, 0.9487], ["O", 0.3524, 0.0771, 0.787], ["O", 0.632, 0.6349, 0.6746], ["O", 0.6892, 0.2022, 0.7778], ["O", 0.9244, 0.2918, 0.8122], ["Ga", 0.1197, 0.8625, 0.7006], ["O", 0.022, 0.1392, 0.7706], ["Ga", 0.6706, 0.2574, 0.881], ["O", 0.4977, 0.7814, 0.6877], ["Y", 0.6595, 0.9619, 0.8776], ["Ga", 0.547, 0.2182, 0.6943], ["O", 0.9174, 0.7888, 0.6996], ["O", 0.1707, 0.9989, 0.6715], ["O", 0.4597, 0.7827, 0.8487], ["Ga", 0.544, 0.8686, 0.7565], ["O", 0.3148, 0.3178, 0.7839], ["O", 0.0041, 0.7808, 0.8839], ["O", 0.129, 0.1988, 0.7055], ["Ga", 0.1503, 0.5141, 0.9416], ["O", 0.3433, 0.4972, 0.6803], ["O", 0.3332, 0.6678, 0.63], ["Y", 0.0092, 0.9648, 0.858], ["N", 0.1794, 0.1233, 0.9115], ["O", 0.4712, 0.3127, 0.8336], ["O", 0.6753, 0.35, 0.6286], ["Ga", 0.1749, 0.6729, 0.651], ["O", 0.7591, 0.9236, 0.8339], ["Ga", 0.4746, 0.6056, 0.7111], ["O", 0.3269, 0.6604, 0.963], ["O", 0.4972, 0.8035, 0.9076], ["Y", 0.3413, 0.3579, 0.9355], ["O", 0.8433, 0.6769, 0.9657], ["Y", 0.9991, 0.3118, 0.8605], ["Y", 0.3307, 0.2335, 0.8733], ["Ga", 0.6142, 0.5226, 0.8873], ["O", 0.4194, 0.4791, 0.8902], ["O", 0.1588, 0.6438, 0.9135], ["O", 0.1835, 0.8299, 0.6276], ["O", 0.592, 0.0997, 0.8558], ["Y", 0.9774, 0.1519, 0.9289], ["O", 0.7037, 0.5819, 0.8516], ["Ga", 0.1181, 0.2832, 0.7988], ["O", 0.3157, 0.4309, 0.7342], ["O", 0.8156, 0.6574, 0.6285], ["O", 0.7433, 0.6439, 0.9135], ["O", 0.8166, 0.1708, 0.6304], ["Ga", 0.1747, 0.3944, 0.7053], ["O", 0.8204, 0.9786, 0.685], ["Ga", 0.8164, 0.382, 0.7933], ["O", 0.4857, 0.9973, 0.6277], ["Y", 0.8694, 0.3634, 0.6626], ["O", 0.673, 0.3277, 0.9639], ["O", 0.7041, 0.196, 0.689], ["O", 0.3316, 0.154, 0.6258], ["Y", 0.8042, 0.0691, 0.7931], ["O", 0.9858, 0.8223, 0.823], ["Ga", 0.1529, 0.5923, 0.81], ["O", 0.553, 0.912, 0.7957], ["Ga", 0.4764, 0.6438, 0.6524], ["O", 0.6514, 0.8233, 0.6301], ["Ga", 0.5033, 0.8331, 0.9468], ["N", 0.552, 0.6198, 0.7965], ["O", 0.7364, 0.9585, 0.751], ["Ga", 0.3232, 0.0017, 0.6479], ["N", 0.669, 0.8317, 0.9611], ["Y", 0.9192, 0.9833, 0.7265], ["O", 0.4872, 0.2322, 0.7317], ["O", 0.1617, 0.3461, 0.9638], ["Ga", 0.3012, 0.1877, 0.814], ["Ga", 0.5088, 0.1274, 0.7603], ["O", 0.7587, 0.4752, 0.682], ["O", 0.6231, 0.5858, 0.7318], ["Ga", 0.5901, 0.4898, 0.8196], ["Y", 0.4067, 0.9619, 0.8267], ["O", 0.1307, 0.3819, 0.9097], ["Y", 0.9387, 0.6279, 0.8497], ["N", 0.1888, 0.7382, 0.6894], ["N", 0.5105, 0.5047, 0.963], ["O", 0.1427, 0.9573, 0.7362], ["Y", 0.2313, 0.2291, 0.6596], ["O", 0.0023, 0.5129, 0.963], ["O", 0.1375, 0.5527, 0.8492], ["O", 0.3312, 0.1783, 0.9651], ["O", 0.0227, 0.5267, 0.6291], ["O", 0.0125, 0.0167, 0.964], ["Ga", 0.1802, 0.0261, 0.9447], ["Ga", 0.5796, 0.7803, 0.8197], ["Y", 0.0792, 0.8308, 0.7818], ["O", 0.4367, 0.0198, 0.6807], ["O", 0.2013, 0.4813, 0.7886], ["O", 0.8451, 0.3974, 0.8671], ["Y", 0.269, 0.1999, 0.742], ["Ga", 0.7039, 0.6357, 0.7694], ["O", 0.1534, 0.8522, 0.9614], ["Y", 0.3151, 0.6271, 0.8839], ["O", 0.4957, 0.5035, 0.6277]]}, "structure_after_r2scan": {"lattice_angstrom": [[9.228, 5.328, 0.0], [-9.228, 5.328, 0.0], [0.0, 0.0, 46.257]], "sites_fractional": [["Si", 0.0027, 0.503, 0.593], ["Si", 0.1669, 0.8332, 0.5913], ["Si", 0.0019, 0.0026, 0.5933], ["Si", 0.1647, 0.3321, 0.5938], ["Si", 0.3334, 0.6656, 0.5924], ["Si", 0.3333, 0.1658, 0.5909], ["Si", 0.4976, 0.4993, 0.5925], ["Si", 0.6643, 0.8319, 0.5931], ["Si", 0.4974, 0.0001, 0.5917], ["Si", 0.6674, 0.3349, 0.5942], ["Si", 0.8285, 0.6622, 0.5932], ["Si", 0.8313, 0.1685, 0.5948], ["C", 0.1681, 0.667, 0.5789], ["C", 0.3317, 0.9991, 0.5778], ["C", 0.1669, 0.1676, 0.5788], ["C", 0.3319, 0.4995, 0.5794], ["C", 0.4991, 0.8329, 0.5793], ["C", 0.501, 0.3345, 0.5794], ["C", 0.6646, 0.6661, 0.5791], ["C", 0.8321, 0.0008, 0.5804], ["C", 0.6655, 0.1676, 0.5797], ["C", 0.8344, 0.4997, 0.5796], ["C", 0.998, 0.8315, 0.5799], ["C", 0.9987, 0.3339, 0.5802], ["Si", 0.1669, 0.6663, 0.5379], ["Si", 0.3329, 0.9997, 0.5375], ["Si", 0.1664, 0.1669, 0.5382], ["Si", 0.3331, 0.4998, 0.5383], ["Si", 0.5, 0.833, 0.5382], ["Si", 0.5006, 0.3339, 0.5383], ["Si", 0.6663, 0.6667, 0.5382], ["Si", 0.833, 0.0003, 0.5389], ["Si", 0.6668, 0.1673, 0.5386], ["Si", 0.8335, 0.4996, 0.5385], ["Si", 0.9993, 0.8328, 0.5385], ["Si", 0.9993, 0.3331, 0.5388], ["C", 0.1667, 0.5, 0.5245], ["C", 0.3333, 0.8333, 0.5245], ["C", 0.1667, 1.0, 0.5245], ["C", 0.3333, 0.3333, 0.5245], ["C", 0.5, 0.6667, 0.5245], ["C", 0.5, 0.1667, 0.5245], ["C", 0.6667, 0.5, 0.5245], ["C", 0.8333, 0.8333, 0.5245], ["C", 0.6667, 1.0, 0.5245], ["C", 0.8333, 0.3333, 0.5245], ["C", 0.0, 0.6667, 0.5245], ["C", 0.0, 0.1667, 0.5245], ["Si", 0.1667, 0.5, 0.4836], ["Si", 0.3333, 0.8333, 0.4836], ["Si", 0.1667, 1.0, 0.4836], ["Si", 0.3333, 0.3333, 0.4836], ["Si", 0.5, 0.6667, 0.4836], ["Si", 0.5, 0.1667, 0.4836], ["Si", 0.6667, 0.5, 0.4836], ["Si", 0.8333, 0.8333, 0.4836], ["Si", 0.6667, 1.0, 0.4836], ["Si", 0.8333, 0.3333, 0.4836], ["Si", 0.0, 0.6667, 0.4836], ["Si", 0.0, 0.1667, 0.4836], ["C", 0.1667, 0.6667, 0.4699], ["C", 0.3333, 0.0, 0.4699], ["C", 0.1667, 0.1667, 0.4699], ["C", 0.3333, 0.5, 0.4699], ["C", 0.5, 0.8333, 0.4699], ["C", 0.5, 0.3333, 0.4699], ["C", 0.6667, 0.6667, 0.4699], ["C", 0.8333, 0.0, 0.4699], ["C", 0.6667, 0.1667, 0.4699], ["C", 0.8333, 0.5, 0.4699], ["C", 0.0, 0.8333, 0.4699], ["C", 0.0, 0.3333, 0.4699], ["Si", 0.1667, 0.6667, 0.4291], ["Si", 0.3333, 0.0, 0.4291], ["Si", 0.1667, 0.1667, 0.4291], ["Si", 0.3333, 0.5, 0.4291], ["Si", 0.5, 0.8333, 0.4291], ["Si", 0.5, 0.3333, 0.4291], ["Si", 0.6667, 0.6667, 0.4291], ["Si", 0.8333, 0.0, 0.4291], ["Si", 0.6667, 0.1667, 0.4291], ["Si", 0.8333, 0.5, 0.4291], ["Si", 0.0, 0.8333, 0.4291], ["Si", 0.0, 0.3333, 0.4291], ["C", 1.0, 0.5, 0.4157], ["C", 0.1667, 0.8333, 0.4157], ["C", 0.0, 0.0, 0.4157], ["C", 0.1667, 0.3333, 0.4157], ["C", 0.3333, 0.6667, 0.4157], ["C", 0.3333, 0.1667, 0.4157], ["C", 0.5, 0.5, 0.4157], ["C", 0.6667, 0.8333, 0.4157], ["C", 0.5, 1.0, 0.4157], ["C", 0.6667, 0.3333, 0.4157], ["C", 0.8333, 0.6667, 0.4157], ["C", 0.8333, 0.1667, 0.4157], ["Si", 1.0, 0.5, 0.3747], ["Si", 0.1667, 0.8333, 0.3747], ["Si", 0.0, 0.0, 0.3747], ["Si", 0.1667, 0.3333, 0.3747], ["Si", 0.3333, 0.6667, 0.3747], ["Si", 0.3333, 0.1667, 0.3747], ["Si", 0.5, 0.5, 0.3747], ["Si", 0.6667, 0.8333, 0.3747], ["Si", 0.5, 1.0, 0.3747], ["Si", 0.6667, 0.3333, 0.3747], ["Si", 0.8333, 0.6667, 0.3747], ["Si", 0.8333, 0.1667, 0.3747], ["C", 0.1667, 0.6667, 0.3611], ["C", 0.3333, 0.0, 0.3611], ["C", 0.1667, 0.1667, 0.3611], ["C", 0.3333, 0.5, 0.3611], ["C", 0.5, 0.8333, 0.3611], ["C", 0.5, 0.3333, 0.3611], ["C", 0.6667, 0.6667, 0.3611], ["C", 0.8333, 0.0, 0.3611], ["C", 0.6667, 0.1667, 0.3611], ["C", 0.8333, 0.5, 0.3611], ["C", 0.0, 0.8333, 0.3611], ["C", 0.0, 0.3333, 0.3611], ["H", 0.1667, 0.6667, 0.3379], ["H", 0.3333, 0.0, 0.3379], ["H", 0.1667, 0.1667, 0.3379], ["H", 0.3333, 0.5, 0.3379], ["H", 0.5, 0.8333, 0.3379], ["H", 0.5, 0.3333, 0.3379], ["H", 0.6667, 0.6667, 0.3379], ["H", 0.8333, 0.0, 0.3379], ["H", 0.6667, 0.1667, 0.3379], ["H", 0.8333, 0.5, 0.3379], ["H", 0.0, 0.8333, 0.3379], ["H", 0.0, 0.3333, 0.3379], ["Si", 0.9977, 0.4999, 0.9993], ["Si", 0.165, 0.8342, 0.9988], ["Si", 0.0002, 0.0009, 0.0002], ["Si", 0.1659, 0.3345, 0.0007], ["Si", 0.332, 0.6631, 0.9998], ["Si", 0.3359, 0.1688, 0.0011], ["Si", 0.5019, 0.4991, 0.9988], ["Si", 0.6689, 0.8319, 0.9979], ["Si", 0.4993, 0.9967, 0.9982], ["Si", 0.6672, 0.3306, 0.9985], ["Si", 0.8356, 0.667, 0.0006], ["Si", 0.8346, 0.1663, 0.0001], ["C", 0.1659, 0.6673, 0.0123], ["C", 0.3329, 0.9987, 0.0126], ["C", 0.167, 0.168, 0.0136], ["C", 0.3335, 0.4988, 0.0134], ["C", 0.4996, 0.8305, 0.0125], ["C", 0.5025, 0.3333, 0.0133], ["C", 0.6684, 0.6667, 0.0133], ["C", 0.8337, 0.9995, 0.013], ["C", 0.6662, 0.1643, 0.0131], ["C", 0.8328, 0.4986, 0.013], ["C", 0.0014, 0.8347, 0.0135], ["C", 0.9998, 0.3346, 0.0133], ["Si", 0.1665, 0.6671, 0.054], ["Si", 0.3333, 0.9993, 0.054], ["Si", 0.1666, 0.1671, 0.0545], ["Si", 0.3337, 0.4998, 0.0543], ["Si", 0.5001, 0.8327, 0.0538], ["Si", 0.5009, 0.3335, 0.0541], ["Si", 0.6667, 0.6667, 0.054], ["Si", 0.8329, 0.9993, 0.0541], ["Si", 0.6662, 0.166, 0.054], ["Si", 0.8328, 0.4992, 0.0541], ["Si", 0.0003, 0.8337, 0.0544], ["Si", 0.9997, 0.3337, 0.0544], ["C", 0.1667, 0.5, 0.0679], ["C", 0.3333, 0.8333, 0.0679], ["C", 0.1667, 1.0, 0.0679], ["C", 0.3333, 0.3333, 0.0679], ["C", 0.5, 0.6667, 0.0679], ["C", 0.5, 0.1667, 0.0679], ["C", 0.6667, 0.5, 0.0679], ["C", 0.8333, 0.8333, 0.0679], ["C", 0.6667, 1.0, 0.0679], ["C", 0.8333, 0.3333, 0.0679], ["C", 0.0, 0.6667, 0.0679], ["C", 0.0, 0.1667, 0.0679], ["Si", 0.1667, 0.5, 0.1089], ["Si", 0.3333, 0.8333, 0.1089], ["Si", 0.1667, 1.0, 0.1089], ["Si", 0.3333, 0.3333, 0.1089], ["Si", 0.5, 0.6667, 0.1089], ["Si", 0.5, 0.1667, 0.1089], ["Si", 0.6667, 0.5, 0.1089], ["Si", 0.8333, 0.8333, 0.1089], ["Si", 0.6667, 1.0, 0.1089], ["Si", 0.8333, 0.3333, 0.1089], ["Si", 0.0, 0.6667, 0.1089], ["Si", 0.0, 0.1667, 0.1089], ["C", 0.1667, 0.6667, 0.1225], ["C", 0.3333, 0.0, 0.1225], ["C", 0.1667, 0.1667, 0.1225], ["C", 0.3333, 0.5, 0.1225], ["C", 0.5, 0.8333, 0.1225], ["C", 0.5, 0.3333, 0.1225], ["C", 0.6667, 0.6667, 0.1225], ["C", 0.8333, 0.0, 0.1225], ["C", 0.6667, 0.1667, 0.1225], ["C", 0.8333, 0.5, 0.1225], ["C", 0.0, 0.8333, 0.1225], ["C", 0.0, 0.3333, 0.1225], ["Si", 0.1667, 0.6667, 0.1633], ["Si", 0.3333, 0.0, 0.1633], ["Si", 0.1667, 0.1667, 0.1633], ["Si", 0.3333, 0.5, 0.1633], ["Si", 0.5, 0.8333, 0.1633], ["Si", 0.5, 0.3333, 0.1633], ["Si", 0.6667, 0.6667, 0.1633], ["Si", 0.8333, 0.0, 0.1633], ["Si", 0.6667, 0.1667, 0.1633], ["Si", 0.8333, 0.5, 0.1633], ["Si", 0.0, 0.8333, 0.1633], ["Si", 0.0, 0.3333, 0.1633], ["C", 1.0, 0.5, 0.1768], ["C", 0.1667, 0.8333, 0.1768], ["C", 0.0, 0.0, 0.1768], ["C", 0.1667, 0.3333, 0.1768], ["C", 0.3333, 0.6667, 0.1768], ["C", 0.3333, 0.1667, 0.1768], ["C", 0.5, 0.5, 0.1768], ["C", 0.6667, 0.8333, 0.1768], ["C", 0.5, 1.0, 0.1768], ["C", 0.6667, 0.3333, 0.1768], ["C", 0.8333, 0.6667, 0.1768], ["C", 0.8333, 0.1667, 0.1768], ["Si", 1.0, 0.5, 0.2177], ["Si", 0.1667, 0.8333, 0.2177], ["Si", 0.0, 0.0, 0.2177], ["Si", 0.1667, 0.3333, 0.2177], ["Si", 0.3333, 0.6667, 0.2177], ["Si", 0.3333, 0.1667, 0.2177], ["Si", 0.5, 0.5, 0.2177], ["Si", 0.6667, 0.8333, 0.2177], ["Si", 0.5, 1.0, 0.2177], ["Si", 0.6667, 0.3333, 0.2177], ["Si", 0.8333, 0.6667, 0.2177], ["Si", 0.8333, 0.1667, 0.2177], ["C", 0.1667, 0.6667, 0.2314], ["C", 0.3333, 0.0, 0.2314], ["C", 0.1667, 0.1667, 0.2314], ["C", 0.3333, 0.5, 0.2314], ["C", 0.5, 0.8333, 0.2314], ["C", 0.5, 0.3333, 0.2314], ["C", 0.6667, 0.6667, 0.2314], ["C", 0.8333, 0.0, 0.2314], ["C", 0.6667, 0.1667, 0.2314], ["C", 0.8333, 0.5, 0.2314], ["C", 0.0, 0.8333, 0.2314], ["C", 0.0, 0.3333, 0.2314], ["H", 0.1667, 0.6667, 0.2545], ["H", 0.3333, 0.0, 0.2545], ["H", 0.1667, 0.1667, 0.2545], ["H", 0.3333, 0.5, 0.2545], ["H", 0.5, 0.8333, 0.2545], ["H", 0.5, 0.3333, 0.2545], ["H", 0.6667, 0.6667, 0.2545], ["H", 0.8333, 0.0, 0.2545], ["H", 0.6667, 0.1667, 0.2545], ["H", 0.8333, 0.5, 0.2545], ["H", 0.0, 0.8333, 0.2545], ["H", 0.0, 0.3333, 0.2545], ["Y", 0.8489, 0.8376, 0.6554], ["O", 0.4651, 0.9188, 0.7376], ["O", 0.697, 0.4087, 0.793], ["O", 0.458, 0.6449, 0.7417], ["Y", 0.6486, 0.0078, 0.6606], ["O", 0.484, 0.3209, 0.6774], ["O", 0.8851, 0.6359, 0.7511], ["O", 0.8396, 0.17, 0.9642], ["O", 0.7266, 0.1376, 0.9106], ["O", 0.5647, 0.292, 0.8942], ["Y", 0.9853, 0.6722, 0.9279], ["Ga", 0.3789, 0.8349, 0.7003], ["N", 0.1434, 0.1675, 0.8341], ["N", 0.5038, 0.9905, 0.9609], ["Ga", 0.6667, 0.1575, 0.9476], ["O", 0.9796, 0.52, 0.7992], ["Ga", 0.3933, 0.4891, 0.7702], ["O", 0.1663, 0.3296, 0.6285], ["Ga", 0.6416, 0.4743, 0.6537], ["O", 0.2464, 0.7418, 0.8009], ["O", 0.0073, 0.0047, 0.6282], ["O", 0.0288, 0.3956, 0.7], ["O", 0.9032, 0.0546, 0.8824], ["Ga", 0.8122, 0.6053, 0.7122], ["O", 0.2665, 0.9955, 0.8452], ["Ga", 0.6712, 0.6555, 0.9482], ["O", 0.3744, 0.0417, 0.7885], ["O", 0.6241, 0.6267, 0.6765], ["O", 0.7026, 0.1585, 0.7761], ["O", 0.9327, 0.2491, 0.8122], ["Ga", 0.1216, 0.8562, 0.6993], ["O", 0.0291, 0.1158, 0.7682], ["Ga", 0.6807, 0.2234, 0.8799], ["O", 0.496, 0.7868, 0.6806], ["Y", 0.6616, 0.9218, 0.8774], ["Ga", 0.5475, 0.2094, 0.6951], ["O", 0.9209, 0.7968, 0.6993], ["O", 0.1917, 0.0092, 0.6739], ["O", 0.4724, 0.74, 0.8482], ["Ga", 0.5571, 0.8284, 0.7536], ["O", 0.3223, 0.2732, 0.784], ["O", 0.9982, 0.7459, 0.8813], ["O", 0.1349, 0.187, 0.7049], ["Ga", 0.1499, 0.5012, 0.9428], ["O", 0.3375, 0.4812, 0.6816], ["O", 0.3308, 0.6619, 0.6294], ["Y", 0.0028, 0.9251, 0.8544], ["N", 0.178, 0.1005, 0.9118], ["O", 0.4678, 0.273, 0.8356], ["O", 0.6751, 0.3478, 0.6297], ["Ga", 0.1783, 0.6754, 0.6487], ["O", 0.7694, 0.885, 0.8331], ["Ga", 0.4917, 0.5418, 0.7091], ["O", 0.325, 0.6558, 0.9633], ["O", 0.4908, 0.7794, 0.9076], ["Y", 0.3339, 0.3403, 0.9354], ["O", 0.8426, 0.6713, 0.9651], ["Y", 0.0094, 0.2742, 0.8598], ["Y", 0.3377, 0.1829, 0.8756], ["Ga", 0.6147, 0.4886, 0.8882], ["O", 0.4192, 0.4412, 0.8901], ["O", 0.1553, 0.6209, 0.9129], ["O", 0.1832, 0.8315, 0.6276], ["O", 0.5923, 0.0586, 0.8563], ["Y", 0.9678, 0.1332, 0.9289], ["O", 0.7061, 0.545, 0.8523], ["Ga", 0.1316, 0.2476, 0.7978], ["O", 0.3246, 0.3921, 0.7346], ["O", 0.8093, 0.6506, 0.6285], ["O", 0.7382, 0.6265, 0.9128], ["O", 0.8212, 0.1743, 0.6302], ["Ga", 0.1806, 0.3825, 0.7083], ["O", 0.8185, 0.9856, 0.6828], ["Ga", 0.8262, 0.3332, 0.7946], ["O", 0.4836, 0.9955, 0.627], ["Y", 0.8871, 0.362, 0.6647], ["O", 0.6742, 0.3198, 0.9633], ["O", 0.7085, 0.1984, 0.6888], ["O", 0.3365, 0.1557, 0.6263], ["Y", 0.8137, 0.0278, 0.7922], ["O", 0.9811, 0.7794, 0.8181], ["Ga", 0.1629, 0.5526, 0.81], ["O", 0.5603, 0.8644, 0.7938], ["Ga", 0.4738, 0.6414, 0.6535], ["O", 0.6528, 0.8229, 0.6294], ["Ga", 0.5003, 0.8234, 0.9466], ["N", 0.5689, 0.576, 0.7952], ["O", 0.7516, 0.9062, 0.7514], ["Ga", 0.3272, 0.0016, 0.6476], ["N", 0.6684, 0.8241, 0.9603], ["Y", 0.9271, 0.9981, 0.7207], ["O", 0.4878, 0.1981, 0.7334], ["O", 0.1609, 0.341, 0.964], ["Ga", 0.306, 0.1433, 0.8146], ["Ga", 0.5188, 0.0906, 0.7599], ["O", 0.7954, 0.4977, 0.681], ["O", 0.6306, 0.5241, 0.7311], ["Ga", 0.5914, 0.4451, 0.8211], ["Y", 0.4137, 0.9212, 0.8252], ["O", 0.1318, 0.361, 0.9093], ["Y", 0.9392, 0.5897, 0.8479], ["N", 0.1852, 0.7274, 0.6881], ["N", 0.5043, 0.4966, 0.9622], ["O", 0.1403, 0.9224, 0.7379], ["Y", 0.2441, 0.2365, 0.6594], ["O", 0.0025, 0.5073, 0.9631], ["O", 0.1472, 0.5167, 0.8491], ["O", 0.3289, 0.1698, 0.9654], ["O", 0.0214, 0.523, 0.6293], ["O", 0.0119, 0.0105, 0.9643], ["Ga", 0.1781, 0.0133, 0.9462], ["Ga", 0.5906, 0.7383, 0.8185], ["Y", 0.0786, 0.77, 0.7785], ["O", 0.439, 0.0146, 0.681], ["O", 0.2221, 0.4489, 0.789], ["O", 0.8495, 0.357, 0.8629], ["Y", 0.2676, 0.162, 0.7416], ["Ga", 0.7049, 0.5551, 0.7685], ["O", 0.152, 0.8398, 0.9619], ["Y", 0.3144, 0.5935, 0.8847], ["O", 0.4946, 0.4999, 0.6288]]}, "definitions": "The barrier for holes is the channel's valence edge less the insulator's, and that for electrons is the insulator's conduction edge less the channel's. By our own rule, the glass's valence edge passes over one filled level for every 20 anions, which in oxides usually puts it 0.2 to 0.7 eV under the highest, and with nitrogen can put it further. Its conduction edge passes over up to as many empty levels that are spread over fewer than ten atoms.", "run_times": ["r²SCAN and HSE06 on the channel's crystal (8 atoms): 8 s on 16 vCPUs (Intel Xeon).", "melt, quench and vibrations of the glass with PET-MAD, 6 runs (114 atoms): 1,025 to 2,283 s each on 4 vCPUs (AMD EPYC, Intel Xeon).", "r²SCAN relaxation of the glass in the DFT code, 6 runs (114 atoms): 193 to 865 s each on 16 vCPUs (AMD EPYC, Intel Xeon).", "levels of the glass in the DFT code, once with HSE06 and twice with dielectric-dependent PBE0, 6 runs (114 atoms): 347 to 786 s each on 16 vCPUs (AMD EPYC).", "melt and quench of the insulator on the channel with PET-MAD, 10 runs (289 atoms): 1,306 to 3,503 s each on 16 vCPUs (AMD EPYC).", "r²SCAN relaxation of the stack in the DFT code, 10 runs (385 atoms): 258 to 488 s each on 16 vCPUs (AMD EPYC, Intel Xeon)."]}